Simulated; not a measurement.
{"material": "Cr(110) on ZrSiO₄(101) (zircon structure)", "family": "metal films on oxides and halides", "design": {"metal": "Cr(110)", "substrate": "ZrSiO4(101)"}, "interface": "Cr(110) on ZrSiO₄(101) (zircon structure)", "metal_structure": "bcc", "model": "A clean film on a clean face, at 0 K. It is strained to a common cell with at least six of its atoms to a layer, and never to a smaller one or a multiple of that, even where the two lattices match, so it usually meets the face at many different sites. The work of adhesion is the work to part them, or twice the metal's surface energy if that is less. The contact angle follows from it by the Young–Dupré equation.", "method": "r²SCAN+rVV10 with PAW at 450 eV, in our DFT code. The learned potential PET-MAD searched for the face's reconstruction and the film's placing, and DFT relaxed the lowest that it found, with the ceramic's lower half held and the film's outer layers rigid. There is no dipole correction. Each material's crystal and surface energy, and an insulator's band edges, were calculated once beforehand, and aren't among this design's timed runs.", "check_against_measurements": {"summary": "The work of adhesion was compared with published wetting, mostly read at second hand (Harding 1970, Ogino 1973, Li 1992, Gladkikh 2015, and others). Nearly all is of liquid drops, whose works were divided by 0.78, the median ratio of the liquids' measured tensions to the calculated surface energies. On 46 pairs, changes were 0.73 J/m² off, against 0.84 for predicting none, but changes of substrate alone were no better than predicting none, and Fe, Co and Ni on silica came out about 1 J/m² too low. So the least change is supported only for a change of metal. A single contact angle, fitted to all pairs, does better, at 0.60. Pairs that reacted in the laboratory were left out, though some are allowed here, such as Ti on MgO. The angle was not scored, and the height and the barrier are unchecked. Three pairs that were found later, on Y₂O₃ and BaTiO₃, were missed by 0.4 to 0.6 J/m², and leave those figures nearly as they are. Only 16 of the listed crystals were compared, so the rest are unchecked, as are films of Sb, Bi and compounds.", "properties": {"work of adhesion": {"bar": "missed, with an error in a change of 0.73 J/m² where at most 0.45 was allowed, and 73% of signs right where 80% were needed", "least_change_taken_as_resolved": "0.8 J/m²"}}, "failed": {"a work of adhesion's change between two substrates": "an error in a change of 0.68 J/m², against a bar of 0.45 and 0.60 for predicting no change"}}, "known_limit": "The work to part is the strained film's, while the metal's surface energy is the unstrained one. The contact angle, the cap on the work of adhesion and any interface energy therefore mix the two, and may be biased where the strain changes the film's area by over 5%, as it does in this cell. The size of that bias wasn't calculated.", "warnings": ["This method makes chromium far too magnetic, with 2.4 to 2.8 μB inside test films and a lattice constant of 2.945 Å in our DFT code, and 2.7 μB and 2.950 Å for the crystal in VASP, against a measured 0.62 μB and 2.884 Å (as quoted by Harris-Lee et al. 2021, arXiv:2103.02532). Held nonmagnetic, in cells of other strains, its surface energy was a quarter higher, and its work to part about 0.1 J/m² higher on three oxides and 1.0 higher on one nitride. So its values needn't be real chromium's.", "The pair was screened for reactions by a potential with no spin, which can miss this metal's."], "caution": "Some of these results are doubtful; see the notes after them.", "work_of_adhesion_J_per_m2": 1.47, "work_to_part_J_per_m2": 1.47, "work_to_part_before_sides_relax_J_per_m2": 2.15, "work_to_part_by_PET_MAD_J_per_m2": 1.63, "given_back_as_sides_relax_J_per_m2": {"film": 0.34, "ceramic": 0.34}, "contact_angle_degrees": 122, "metal_surface_energy_J_per_m2": 3.13, "ceramic_surface_energy_mean_of_both_faces_J_per_m2": 1.92, "first_layer_above_highest_ceramic_atom_angstrom": 1.95, "first_layer_to_nearest_ceramic_atom": {"Cr–Zr": {"least_angstrom": 2.59, "mean_angstrom": 3.06, "film_atoms": 18, "film_atoms_near_the_least": 6, "near_means_within_angstrom": 0.35}, "Cr–O": {"least_angstrom": 2.07, "mean_angstrom": 2.54, "film_atoms": 18, "film_atoms_near_the_least": 11, "near_means_within_angstrom": 0.35}, "Cr–Si": {"least_angstrom": 3.0, "mean_angstrom": 3.64, "film_atoms": 18, "film_atoms_near_the_least": 5, "near_means_within_angstrom": 0.35}}, "in_the_top_angstrom_of_a_cell_of_the_bare_face": "4 O, 1 Zr and 1 Si", "area_angstrom2": 117.8, "film_principal_strains": [0.0576, 0.0088], "angle_as_laid_between_film_shortest_in_plane_bond_and_face_shortest_repeat_degrees": 19.5, "k_mesh": [3, 2, 1], "electron_barrier_with_HSE06_edges_eV": 2.23, "ceramic_HSE06_gap_on_its_mesh_eV": 6.51, "barrier_range_over_the_middle_atoms_eV": 0.88, "barrier_definition": "The bulk's HSE06 conduction edge, lined up on the electrostatic potential at the slab's middle atoms, less the slab's r²SCAN+rVV10 Fermi level. The range is the span of those atoms' line-ups. That span is between single sites of a thin, relaxed slab, and isn't the mean's error. In 173 test designs the innermost atoms alone moved the mean by at most about 0.25 eV.", "bulk_HSE06_and_r2SCAN_edges_seconds_on_16_CPUs": 24, "structure_relaxed_by_PET_MAD": {"cell_angstrom": [[-7.16, 5.308, 0.0], [-7.87, -10.616, 0.0], [0.0, 0.0, 26.087]], "elements": ["Zr", "Zr", "Zr", "Zr", "O", "O", "O", "O", "O", "O", "O", "O", "O", "O", "O", "O", "O", "O", "O", "O", "Si", "Si", "Si", "Si", "Si", "Si", "Si", "Si", "O", "O", "O", "O", "O", "O", "O", "O", "O", "O", "O", "O", "O", "O", "O", "O", "Zr", "Zr", "Zr", "Zr", "Zr", "Zr", "Zr", "Zr", "O", "O", "O", "O", "O", "O", "O", "O", "O", "O", "O", "O", "O", "O", "O", "O", "Si", "Si", "Si", "Si", "Si", "Si", "Si", "Si", "O", "O", "O", "O", "O", "O", "O", "O", "O", "O", "O", "O", "O", "O", "O", "O", "Zr", "Zr", "Zr", "Zr", "Cr", "Cr", "Cr", "Cr", "Cr", "Cr", "Cr", "Cr", "Cr", "Cr", "Cr", "Cr", "Cr", "Cr", "Cr", "Cr", "Cr", "Cr", "Cr", "Cr", "Cr", "Cr", "Cr", "Cr", "Cr", "Cr", "Cr", "Cr", "Cr", "Cr", "Cr", "Cr", "Cr", "Cr", "Cr", "Cr", "Cr", "Cr", "Cr", "Cr", "Cr", "Cr", "Cr", "Cr", "Cr", "Cr", "Cr", "Cr", "Cr", "Cr", "Cr", "Cr", "Cr", "Cr", "Cr", "Cr", "Cr", "Cr", "Cr", "Cr", "Cr", "Cr", "Cr", "Cr", "Cr", "Cr", "Cr", "Cr", "Cr", "Cr", "Cr", "Cr"], "positions_angstrom": [[-8.674, -3.85, 5.588], [-3.127, -3.85, 5.588], [-4.74, 1.458, 5.588], [-7.062, -9.158, 5.588], [-7.682, -2.098, 5.5], [-2.134, -2.098, 5.5], [-11.617, -7.406, 5.5], [-6.069, -7.406, 5.5], [-6.127, -0.001, 5.5], [-0.579, -0.001, 5.5], [-10.062, -5.309, 5.5], [-4.514, -5.309, 5.5], [-4.75, -2.647, 5.89], [-6.362, 2.661, 5.89], [-8.684, -7.955, 5.89], [-10.297, -2.647, 5.89], [-7.108, -5.011, 6.271], [-8.721, 0.297, 6.271], [-3.173, 0.297, 6.271], [-12.656, -5.011, 6.271], [-7.381, -0.696, 6.243], [-1.833, -0.696, 6.243], [-11.316, -6.004, 6.243], [-5.768, -6.004, 6.243], [-10.237, -2.692, 7.475], [-4.689, -2.692, 7.475], [-6.302, 2.616, 7.475], [-8.624, -8.001, 7.475], [-8.907, -3.679, 7.636], [-3.359, -3.679, 7.636], [-4.972, 1.629, 7.636], [-7.294, -8.987, 7.636], [-7.256, -0.789, 7.909], [-1.708, -0.789, 7.909], [-11.191, -6.097, 7.909], [-5.643, -6.097, 7.909], [-5.966, -3.271, 8.271], [-7.579, 2.037, 8.271], [-9.901, -8.579, 8.271], [-11.514, -3.271, 8.271], [-10.054, -1.303, 8.271], [-4.506, -1.303, 8.271], [-6.119, 4.005, 8.271], [-8.441, -6.611, 8.271], [-7.386, -4.806, 8.592], [-8.999, 0.502, 8.592], [-3.452, 0.502, 8.592], [-12.934, -4.806, 8.592], [-6.283, -1.532, 9.643], [-7.882, 3.802, 9.6], [-10.217, -6.835, 9.622], [-11.81, -1.518, 9.624], [-9.099, -5.072, 10.089], [-10.709, 0.296, 10.132], [-5.224, 0.26, 10.023], [-14.708, -5.071, 10.149], [-7.664, -3.073, 10.051], [-9.248, 2.283, 10.07], [-3.769, 2.21, 10.064], [-13.231, -3.088, 10.051], [-8.03, -0.207, 10.356], [-2.421, -0.314, 10.501], [-12.04, -5.551, 10.345], [-6.297, -5.424, 10.316], [-4.739, -2.639, 10.713], [-6.393, 2.676, 10.712], [-8.657, -7.954, 10.605], [-10.267, -2.717, 10.618], [-8.944, -3.651, 10.848], [-3.386, -3.568, 10.882], [-5.097, 1.658, 10.825], [-7.371, -8.931, 10.87], [-7.961, -0.389, 11.981], [-2.368, -0.214, 12.145], [-11.831, -5.685, 11.958], [-6.132, -5.599, 11.925], [-6.627, -1.337, 11.934], [-8.227, 4.212, 12.602], [-10.539, -6.632, 11.799], [-12.157, -1.439, 11.849], [-8.815, -3.642, 12.474], [-3.198, -3.445, 12.492], [-5.08, 1.475, 12.441], [-7.328, -8.924, 12.505], [-9.261, -0.979, 12.742], [-3.702, -0.776, 12.986], [-12.961, -6.364, 12.934], [-7.473, -6.097, 12.647], [-5.613, -4.404, 12.899], [-7.747, 0.942, 12.935], [-2.258, 1.29, 12.716], [-11.494, -4.344, 12.773], [-5.068, -2.368, 12.835], [-6.681, 2.806, 12.878], [-8.991, -7.56, 12.69], [-10.639, -2.478, 12.698], [-12.53, -2.27, 14.926], [-8.551, -3.686, 14.564], [-11.641, 0.495, 14.717], [-13.61, -5.288, 14.679], [-9.491, -6.293, 15.03], [-14.464, -7.966, 15.387], [-17.565, -3.797, 14.73], [-15.185, -10.644, 14.755], [-18.519, -6.622, 14.983], [-14.545, -0.354, 14.603], [-9.896, -1.012, 14.814], [-6.334, -2.267, 15.261], [-14.93, -3.234, 14.896], [-11.071, -4.291, 14.777], [-15.93, -6.063, 14.796], [-11.94, -7.145, 14.792], [-16.924, -8.994, 14.626], [-12.633, -9.957, 14.422], [-14.629, -1.641, 16.613], [-10.482, -2.703, 16.579], [-13.746, 1.131, 16.591], [-15.543, -4.509, 16.63], [-11.526, -5.674, 16.613], [-16.562, -7.472, 16.592], [-12.378, -8.565, 16.586], [-9.546, 0.331, 16.525], [-13.29, -11.388, 16.619], [-12.096, -0.722, 16.528], [-8.014, -1.881, 16.559], [-19.113, -8.505, 16.498], [-12.986, -3.59, 16.636], [-8.985, -4.738, 16.639], [-13.91, -6.315, 16.681], [-9.924, -7.806, 16.662], [-14.988, -9.664, 16.713], [-17.995, -5.236, 16.607], [-12.558, -2.134, 18.504], [-8.502, -3.314, 18.504], [-11.605, 0.815, 18.504], [-13.512, -5.083, 18.504], [-9.455, -6.263, 18.504], [-14.465, -8.032, 18.504], [-17.568, -3.904, 18.504], [-15.418, -10.981, 18.504], [-18.522, -6.852, 18.504], [-14.11, -0.07, 18.505], [-10.053, -1.25, 18.505], [-5.997, -2.429, 18.505], [-15.063, -3.019, 18.505], [-11.007, -4.198, 18.505], [-16.017, -5.968, 18.505], [-11.96, -7.147, 18.505], [-16.97, -8.917, 18.505], [-12.913, -10.096, 18.505], [-14.587, -1.544, 20.587], [-10.53, -2.724, 20.587], [-13.634, 1.404, 20.587], [-15.54, -4.493, 20.587], [-11.483, -5.673, 20.587], [-16.493, -7.442, 20.587], [-12.436, -8.622, 20.587], [-9.577, 0.225, 20.587], [-13.39, -11.571, 20.587], [-12.082, -0.66, 20.587], [-8.025, -1.839, 20.587], [-18.998, -8.327, 20.587], [-13.035, -3.609, 20.587], [-8.978, -4.788, 20.587], [-13.988, -6.558, 20.587], [-9.931, -7.737, 20.587], [-14.941, -9.506, 20.587], [-18.045, -5.378, 20.587]]}, "structure_relaxed_by_DFT": {"cell_angstrom": [[-7.16, 5.308, 0.0], [-7.87, -10.616, 0.0], [0.0, 0.0, 26.087]], "elements": ["Zr", "Zr", "Zr", "Zr", "O", "O", "O", "O", "O", "O", "O", "O", "O", "O", "O", "O", "O", "O", "O", "O", "Si", "Si", "Si", "Si", "Si", "Si", "Si", "Si", "O", "O", "O", "O", "O", "O", "O", "O", "O", "O", "O", "O", "O", "O", "O", "O", "Zr", "Zr", "Zr", "Zr", "Zr", "Zr", "Zr", "Zr", "O", "O", "O", "O", "O", "O", "O", "O", "O", "O", "O", "O", "O", "O", "O", "O", "Si", "Si", "Si", "Si", "Si", "Si", "Si", "Si", "O", "O", "O", "O", "O", "O", "O", "O", "O", "O", "O", "O", "O", "O", "O", "O", "Zr", "Zr", "Zr", "Zr", "Cr", "Cr", "Cr", "Cr", "Cr", "Cr", "Cr", "Cr", "Cr", "Cr", "Cr", "Cr", "Cr", "Cr", "Cr", "Cr", "Cr", "Cr", "Cr", "Cr", "Cr", "Cr", "Cr", "Cr", "Cr", "Cr", "Cr", "Cr", "Cr", "Cr", "Cr", "Cr", "Cr", "Cr", "Cr", "Cr", "Cr", "Cr", "Cr", "Cr", "Cr", "Cr", "Cr", "Cr", "Cr", "Cr", "Cr", "Cr", "Cr", "Cr", "Cr", "Cr", "Cr", "Cr", "Cr", "Cr", "Cr", "Cr", "Cr", "Cr", "Cr", "Cr", "Cr", "Cr", "Cr", "Cr", "Cr", "Cr", "Cr", "Cr", "Cr", "Cr"], "positions_angstrom": [[-8.674, -3.85, 5.588], [-3.127, -3.85, 5.588], [-4.74, 1.458, 5.588], [-7.062, -9.158, 5.588], [-7.682, -2.098, 5.5], [-2.134, -2.098, 5.5], [-11.617, -7.406, 5.5], [-6.069, -7.406, 5.5], [-6.127, -0.001, 5.5], [-0.579, -0.001, 5.5], [-10.062, -5.309, 5.5], [-4.514, -5.309, 5.5], [-4.75, -2.647, 5.89], [-6.362, 2.661, 5.89], [-8.684, -7.955, 5.89], [-10.297, -2.647, 5.89], [-7.108, -5.011, 6.271], [-8.721, 0.297, 6.271], [-3.173, 0.297, 6.271], [-12.656, -5.011, 6.271], [-7.381, -0.696, 6.243], [-1.833, -0.696, 6.243], [-11.316, -6.004, 6.243], [-5.768, -6.004, 6.243], [-10.237, -2.692, 7.475], [-4.689, -2.692, 7.475], [-6.302, 2.616, 7.475], [-8.624, -8.001, 7.475], [-8.907, -3.679, 7.636], [-3.359, -3.679, 7.636], [-4.972, 1.629, 7.636], [-7.294, -8.987, 7.636], [-7.256, -0.789, 7.909], [-1.708, -0.789, 7.909], [-11.191, -6.097, 7.909], [-5.643, -6.097, 7.909], [-5.966, -3.271, 8.271], [-7.579, 2.037, 8.271], [-9.901, -8.579, 8.271], [-11.514, -3.271, 8.271], [-10.054, -1.303, 8.271], [-4.506, -1.303, 8.271], [-6.119, 4.005, 8.271], [-8.441, -6.611, 8.271], [-7.386, -4.806, 8.592], [-8.999, 0.502, 8.592], [-3.452, 0.502, 8.592], [-12.934, -4.806, 8.592], [-6.291, -1.517, 9.636], [-7.897, 3.804, 9.658], [-10.206, -6.836, 9.654], [-11.811, -1.522, 9.629], [-9.109, -5.052, 10.062], [-10.746, 0.29, 10.058], [-5.25, 0.28, 9.992], [-14.706, -5.033, 10.032], [-7.662, -3.069, 10.018], [-9.291, 2.268, 9.996], [-3.763, 2.227, 10.046], [-13.232, -3.072, 9.986], [-8.087, -0.218, 10.356], [-2.516, -0.234, 10.393], [-12.011, -5.541, 10.401], [-6.363, -5.48, 10.321], [-4.748, -2.639, 10.63], [-6.357, 2.685, 10.679], [-8.668, -7.947, 10.609], [-10.263, -2.702, 10.619], [-8.932, -3.64, 10.839], [-3.412, -3.591, 10.822], [-5.08, 1.664, 10.802], [-7.369, -8.922, 10.8], [-7.964, -0.338, 11.991], [-2.343, -0.309, 12.035], [-11.759, -5.702, 12.017], [-6.17, -5.647, 11.937], [-6.619, -1.286, 11.897], [-8.18, 4.032, 11.999], [-10.464, -6.669, 11.849], [-12.125, -1.428, 11.817], [-8.788, -3.617, 12.448], [-3.247, -3.543, 12.418], [-5.047, 1.489, 12.416], [-7.275, -8.956, 12.406], [-9.19, -0.992, 12.841], [-3.612, -0.933, 12.894], [-12.886, -6.39, 12.998], [-7.452, -6.17, 12.751], [-5.671, -4.39, 12.82], [-7.727, 1.023, 12.86], [-2.118, 1.103, 12.802], [-11.409, -4.364, 12.85], [-5.105, -2.405, 12.725], [-6.667, 2.876, 12.819], [-8.924, -7.674, 12.763], [-10.614, -2.482, 12.702], [-12.45, -2.255, 15.111], [-8.454, -3.459, 14.768], [-11.689, 0.674, 14.784], [-13.512, -5.352, 14.906], [-9.431, -6.485, 15.219], [-14.39, -8.212, 15.363], [-17.386, -4.038, 14.884], [-15.172, -11.078, 15.003], [-18.442, -6.877, 14.956], [-14.234, -0.417, 14.8], [-9.917, -1.255, 14.993], [-5.917, -2.526, 15.262], [-14.933, -3.232, 15.187], [-10.945, -4.398, 14.918], [-15.909, -6.205, 15.118], [-11.841, -7.27, 14.911], [-16.882, -9.017, 14.618], [-12.698, -9.967, 14.293], [-14.503, -1.7, 17.122], [-10.412, -2.859, 17.053], [-13.598, 1.204, 17.055], [-15.451, -4.656, 17.113], [-11.426, -5.812, 17.089], [-16.466, -7.587, 17.108], [-12.305, -8.778, 17.065], [-9.514, 0.12, 17.013], [-13.273, -11.657, 17.093], [-12.007, -0.784, 17.047], [-7.96, -1.969, 17.07], [-18.895, -8.47, 17.046], [-12.924, -3.783, 17.094], [-8.901, -4.904, 17.063], [-13.877, -6.68, 17.137], [-9.878, -7.917, 17.113], [-14.894, -9.68, 17.139], [-17.978, -5.498, 17.05], [-12.48, -2.278, 19.157], [-8.423, -3.457, 19.157], [-11.526, 0.671, 19.157], [-13.433, -5.226, 19.157], [-9.376, -6.406, 19.157], [-14.386, -8.175, 19.157], [-17.49, -4.047, 19.157], [-15.339, -11.124, 19.157], [-18.443, -6.996, 19.157], [-14.031, -0.213, 19.157], [-9.974, -1.393, 19.157], [-5.918, -2.572, 19.157], [-14.984, -3.162, 19.157], [-10.928, -4.342, 19.157], [-15.938, -6.111, 19.157], [-11.881, -7.291, 19.157], [-16.891, -9.06, 19.157], [-12.834, -10.24, 19.157], [-14.508, -1.688, 21.239], [-10.451, -2.867, 21.239], [-13.555, 1.261, 21.239], [-15.461, -4.637, 21.239], [-11.404, -5.816, 21.239], [-16.414, -7.586, 21.239], [-12.357, -8.765, 21.239], [-9.498, 0.082, 21.239], [-13.311, -11.714, 21.239], [-12.003, -0.803, 21.239], [-7.946, -1.983, 21.239], [-18.919, -8.47, 21.239], [-12.956, -3.752, 21.239], [-8.899, -4.932, 21.239], [-13.909, -6.701, 21.239], [-9.852, -7.88, 21.239], [-14.862, -9.65, 21.239], [-17.966, -5.521, 21.239]]}, "notes_on_the_results": {"warnings": ["The ceramic's top, from which the height is taken, is at its highest O, and 0.21 Å above the bare face's. Of the atoms in its outer 1 Å, 2 of 16 O have risen by 0.11 to 0.21 Å, 1 of 4 Zr has risen by 0.15 Å, 3 of 16 O have sunk by 0.11 to 0.18 Å and 1 of 4 Si has sunk by 0.11 Å. The rest have kept their heights within 0.1 Å."]}, "run_times": ["search of a film's placings with PET-MAD (168 atoms): 227 s on 16 vCPUs (AMD EPYC).", "r²SCAN+rVV10 relaxation of a slab in our DFT code (168 atoms): 2,633 s on 60 vCPUs (AMD EPYC).", "r²SCAN+rVV10 relaxation of a slab in our DFT code, 5 runs (72 to 96 atoms): 60 to 1,489 s each on 16 vCPUs (AMD EPYC, Intel Xeon).", "r²SCAN+rVV10 levels of a slab in our DFT code (168 atoms): 145 s on 60 vCPUs (AMD EPYC)."]}